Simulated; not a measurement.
{"step": "Ti(C6H6)* → Ti* + C6H6*", "abbreviations": {"C6H6": "benzene, C6H6"}, "face": "Ti₅Si₃(0001)", "about": "Part of a network of reactions for the thermal atomic layer deposition of Ti5Si3 on itself. The slab was cut from the crystal at rev-vdW-DF2's lattice (a = 7.444, c = 5.105 Å), and is 7.7 Å thick, with its lowest 53% of atoms held and Si and Ti outermost. In rev-vdW-DF2 it had the lowest surface energy of 13 endings of 3 low-index faces that aren't polar, each in its smallest cell, at chemical potentials midway between those of the film's equilibria with its two neighbouring solids. It's a magnet in rev-vdW-DF2, with up to 0.3 μB on an atom, and the learned potentials that proposed its structures take no spin. In rev-vdW-DF2's tests of this slab with Cl, CO and an adatom, a finer k-mesh than the energies' moved an energy of adsorption by up to 0.005 eV (0.2%), and more held layers by 0.08 eV (3.8%), where the percentages are of those energies' mean size. The moments lie in the slab's held underside, and the calculated crystal has none. They vary by a few μB a cell with the method and the k-mesh, at little cost in energy. r²SCAN+rVV10 would make the clean slab a stronger magnet, and 10 meV an atom lower than without spin, but that state isn't used.", "method": "Plane-wave PAW DFT in our DFT code. rev-vdW-DF2 made the structures and vibrations, from starts that learned potentials proposed, and r²SCAN+rVV10, optB88-vdW and RPBE are single points on those structures. optB88-vdW is close kin to rev-vdW-DF2, so their agreement shows little, and RPBE has no dispersion, so it binds large fragments too weakly. A star marks what is adsorbed. Each fragment is alone in its cell on a clean face, where a film that grows is crowded and rough. Energies are electronic, with no zero-point energy unless they say so. The slab is Ti54Si36, with its lowest 48 atoms held, in a cell of 1.44 nm² by 25 Å, with a dipole correction. Its k-mesh is 2×2 shifted for structures and 3×3 shifted for energies, which are extrapolated from a Gaussian smearing of 0.2 eV. Each energy had a search for lower electronic states. rev-vdW-DF2's also tested for a magnet, and the other methods have spin only where it found one. Wavenumbers are with the slab held still, so by the reduced mass the stretch of a bond to one of its atoms is too low, by up to about half where that atom is much the lighter. Reactants and products are each at their lowest found, and apart, from runs that aren't among those timed here. Atoms count as bonded within 1.22 times the sum of their covalent radii plus 0.1 Å, and hollows of different stacking aren't told apart.", "search": "The learned potential PET-MAD began 64 scans, and refined the lowest, which it also tried at 24 other places. Another learned potential climbed from 32 copies of the lowest tops. DFT tried 3 of the lowest paths, and a lower one may exist. Moves between sites and conformers are taken to be faster than the step. One calculator jumped between all these structures, which is the likely cause of any warning on its trajectory's energy.", "known_errors": ["Against 15 barriers of small molecules on Ru, Rh, Ir and NiAl, derived from measurements (three are those of functionals that match molecular beams, one of them RPBE), the mean absolute error was 0.41 eV (46% of the mean size) in rev-vdW-DF2, 0.50 (55%) in r²SCAN+rVV10, 0.35 (39%) in optB88-vdW and 0.16 (18%) in RPBE. On average rev-vdW-DF2 put the 7 from the gas 0.56 eV (77%) too low, the 5 splittings on the surface 0.29 eV (31%) too low and the 3 recombinations 0.28 eV (22%) too high. In rev-vdW-DF2, 29 differences between them of over 0.2 eV (0.87 on average) were 58% off, and 86% had the right sign. So rev-vdW-DF2 missed our pass mark (0.2 eV and 25%, with differences under 50% off and 85% right in sign). RPBE met it. Trends between faces are barely tested. No measured case had a halogen, a precursor or a large ligand, or was on Mo or a silicide.", "In all 26 whole reactions that were checked against tabulated enthalpies (of metal halides, carbonyls and RuO₄), all four methods put the way from the gaseous precursor to the film too far uphill, by a mean 1.6 to 1.9 eV a molecule (47% to 57% of the mean size). Their spread doesn't show this error, and how it's shared among the steps is unknown.", "A random 162 steps were searched again on PET-MAD alone, about three times as hard and from another seed. In rev-vdW-DF2 its top was over 0.1 eV lower (about 14% of a typical barrier) in 24, and that much higher in 11. Only 10 of the lower ones were converged saddles that lead to the products, and those were at most 0.5 eV lower.", "As a test of the program alone, VASP made r²SCAN+rVV10 single points on the same structures for 1099 steps of smaller fragments without spin. Its barriers differed from our DFT code's by a mean 0.004 eV (0.6% of their mean size), and by at most 0.03."], "outcome": "The top is a saddle that was converged on DFT's forces, with a negative curvature along its mode. DFT relaxations from its two sides gave the structures before and after it. Those could stop at 0.05 eV/Å, so either may be a shelf and no true minimum.", "top_above_the_reactants_eV": {"rev-vdW-DF2": 0.92, "r²SCAN+rVV10": 1.08, "optB88-vdW": 0.94, "RPBE": 1.05, "range": "0.16 eV, 16% of their mean size (0.16 eV without RPBE)"}, "reaction_energy_eV": {"rev-vdW-DF2": 0.37, "r²SCAN+rVV10": 0.45, "optB88-vdW": 0.41, "RPBE": 0.44, "range": "0.08 eV, 19% of their mean size (0.08 eV without RPBE)", "signs": "agree"}, "rates": {"about": "By transition-state theory, at kT/h over the highest in free energy of the top and the two sides, with no tunnelling, diffusion or count of equivalent paths. Where two fragments meet, a constant is per site, and is to be multiplied by both coverages. The adsorbate's atoms vibrate harmonically on a rigid slab, with imaginary modes and those under 50 cm⁻¹ raised to that, which understates the entropy of what is loosely bound.", "°C": [200, 300, 400], "forward": {"rev-vdW-DF2_zero_point_change_to_the_top_eV": 0.01, "rev-vdW-DF2_prefactor_over_the_top_at_300_°C_per_s": "7.3e+12", "log10_rate_constant_per_s": {"rev-vdW-DF2": [3.0, 4.7, 5.9], "r²SCAN+rVV10": [1.2, 3.3, 4.7], "optB88-vdW": [2.7, 4.5, 5.8], "RPBE": [1.6, 3.6, 5.0], "range": [1.8, 1.4, 1.2], "range_without_RPBE": [1.8, 1.4, 1.2]}}, "backward": {"rev-vdW-DF2_zero_point_change_to_the_top_eV": -0.03, "rev-vdW-DF2_prefactor_over_the_top_at_300_°C_per_s": "5.9e+12", "log10_rate_constant_per_s": {"rev-vdW-DF2": [7.3, 8.2, 8.9], "r²SCAN+rVV10": [6.3, 7.4, 8.3], "optB88-vdW": [7.4, 8.3, 9.0], "RPBE": [6.6, 7.7, 8.5], "range": [1.1, 0.9, 0.7], "range_without_RPBE": [1.1, 0.9, 0.7]}}}, "in_rev-vdW-DF2": {"apart": {"Ti(C6H6)*": "Ti to 3 Si and 3 Ti; C to 1 Ti (×2); C to 2 Ti", "Ti*": "Ti to 3 Si and 4 Ti", "C6H6*": "C to 1 Ti (×3); C to 2 Ti (×3)"}, "along_the_path": {"before": {"eV_against_the_top_on_the_structures_mesh": -0.28, "parting_Ti1–C2_Å": 2.63, "bonded": "Ti to 3 Si and 4 Ti; C to 1 Ti (×3); C to 2 Ti (×2)"}, "top": {"eV_against_the_top_on_the_structures_mesh": 0.0, "parting_Ti1–C2_Å": 3.1, "bonded": "Ti to 3 Si and 4 Ti; C to 1 Ti (×5); C to 2 Ti"}, "after": {"eV_against_the_top_on_the_structures_mesh": -0.1, "parting_Ti1–C2_Å": 3.59, "bonded": "Ti to 3 Si and 4 Ti; C to 2 Ti (×2); C to 1 Ti (×4)"}}, "at_the_top": {"bonds_to_the_slab_Å": {"Ti1–Ti(s)": [2.48, 3.11, 3.13, 3.25], "Ti1–Si(s)": [2.56, 2.57, 2.6], "C2–Ti(s)": [2.4], "C4–Ti(s)": [2.39, 2.62], "C6–Ti(s)": [2.25], "C8–Ti(s)": [2.63], "C10–Ti(s)": [2.51], "C12–Ti(s)": [2.41]}, "own_bonds_Å": {"C2–C4": 1.46, "C4–C6": 1.46, "C6–C8": 1.4, "C8–C10": 1.45, "C2–C12": 1.46, "C10–C12": 1.39}, "bader_charge_e": "not given, as its basins were doubtful", "work_function_eV": {"clean": 4.54, "with_it": 3.88}, "d_band_centre_of_the_bonded_atoms_when_clean_eV": 0.99, "moment_of_the_cell_μB": {"clean": 2.07, "with_it": 3.72}, "largest_move_of_a_slab_atom_Å": 0.3, "wavenumbers_cm-1": "88i 85 107 152 183 208 227 232 272 344 453 512 557 586 646 701 750 822 828 865 886 933 951 987 1062 1109 1129 1269 1305 1350 1383 1433 1479 2781 3020 3076 3082 3090 3098", "structure_Å": "Ti1 0.00 0.00 1.19; C2 2.99 -0.09 1.98; H3 2.03 0.06 2.51; C4 3.88 1.06 1.88; H5 3.44 2.03 2.15; C6 5.30 0.92 2.17; H7 5.88 1.79 2.48; C8 5.84 -0.37 2.21; H9 6.89 -0.50 2.49; C10 4.98 -1.53 2.25; H11 5.42 -2.51 2.47; C12 3.59 -1.40 2.19; H13 2.95 -2.25 2.45; Ti(s) -0.16 0.09 -1.28; Ti(s) -2.26 1.88 -0.21; Ti(s) 2.64 0.95 -0.16; Ti(s) -0.66 -2.74 -0.17; Si(s) -2.25 -0.78 0.15; Si(s) 0.27 2.30 0.09; Si(s) 1.59 -1.45 -0.21; Ti(s) 5.65 0.94 -0.05; Ti(s) 4.17 -1.80 -0.11"}}, "doubts": ["Some of these results are doubtful; see the notes after them."], "notes_on_the_results": {"doubts": ["Ti(C6H6)* has no spin in r²SCAN+rVV10, which would make the slab a stronger magnet. Its energy includes rev-vdW-DF2's change with spin less the clean slab's, of -0.04 eV.", "Ti(C6H6)* had the program's warning on its electronic state: unconfirmed state.", "Ti* has no spin in r²SCAN+rVV10, which would make the slab a stronger magnet. Its energy includes rev-vdW-DF2's change with spin less the clean slab's, of -0.09 eV.", "C6H6* has no spin in r²SCAN+rVV10, which would make the slab a stronger magnet. Its energy includes rev-vdW-DF2's change with spin less the clean slab's, of -0.01 eV.", "C6H6* had the program's warning on its electronic state: unconfirmed state.", "The top has no spin in r²SCAN+rVV10, which would make the slab a stronger magnet. Its energy includes rev-vdW-DF2's change with spin less the clean slab's, of -0.05 eV."]}, "run_times": ["a search for a fragment's poses with the learned potential PET-MAD (103 atoms): 855 s on 16 vCPUs (AMD EPYC).", "a search for a step's saddles with the learned potential PET-MAD (103 atoms): 1,994 s on 16 vCPUs (Intel Xeon).", "rev-vdW-DF2 search for a saddle and its ends in our DFT code, with the learned potential PET-MAD choosing the steps, 2 runs (103 atoms): 3,391 to 4,970 s each on 16 vCPUs (Intel Xeon).", "rev-vdW-DF2 relaxation of a slab in our DFT code (90 atoms): 360 s on 16 vCPUs (AMD EPYC).", "rev-vdW-DF2 single point on a slab in our DFT code, with a search for lower electronic states, 4 runs (90 to 103 atoms): 38 to 9,352 s each on 16 vCPUs (AMD EPYC, Intel Xeon).", "r²SCAN+rVV10 single point on a slab in our DFT code, with a search for lower electronic states, 2 runs (90 to 103 atoms): 258 to 334 s each on 16 vCPUs (Intel Xeon).", "optB88-vdW single point on a slab in our DFT code, with a search for lower electronic states (90 atoms): 889 s on 16 vCPUs (AMD EPYC).", "RPBE single point on a slab in our DFT code, with a search for lower electronic states (90 atoms): 1,175 s on 16 vCPUs (AMD EPYC).", "searches for saddles and their ends with a learned potential, and not DFT (103 atoms): 20 s on one shared H100.", "rev-vdW-DF2 single point on a slab in our DFT code, with a search for lower electronic states (103 atoms): 1,844 s on 32 vCPUs (Intel Xeon).", "optB88-vdW single point on a slab in our DFT code, with a search for lower electronic states (103 atoms): 420 s on 32 vCPUs (AMD EPYC).", "RPBE single point on a slab in our DFT code, with a search for lower electronic states (103 atoms): 643 s on 32 vCPUs (Intel Xeon).", "rev-vdW-DF2 force constants of an adsorbate by finite differences in our DFT code, 3 runs (103 atoms): 973 to 1,332 s each on 16 vCPUs (AMD EPYC, Intel Xeon)."]}